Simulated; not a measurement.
{"formula": "BiIn2IrO8", "space_group": "Cmmm", "property": "magnetic ground state among collinear orders", "method": {"name": "r²SCAN", "program": "dft", "known_error": "On insulators without a U in our tests, it told rightly whether a magnet has a net moment or is an antiferromagnet in 124 of 135, missed measured ordered moments by 0.4 μB on average, and gave an order to 9 of 22 that really have none. Its competing phases and elements may have used one too. Put on one zero, their energies agreed within 0.13 meV per atom in nine of ten, but about one magnetic run in fifty ended in another state."}, "notes": ["The moments are spins alone, and a site's is that within a sphere whose radius is about 0.4 of its atom's shortest bond. That holds only a third to three quarters of a 4d or 5d ion's spin.", "A label such as O2 counts that element's sites, in the structure's order.", "The values with spin–orbit coupling rest on a further run, with no atom moved and the spins started along c. All the others leave it out.", "The magnetic orders were compared without spin–orbit coupling, which is strong on Ir, and can change which is lowest."], "caution": "Some of these results are doubtful; see the notes after them.", "structure": {"cell": {"a": 6.732, "b": 6.913, "c": 6.536}, "sites": [["Bi", "2a", 0, 0, 0], ["In", "4l", 0, 0.5, 0.2564], ["Ir", "2d", 0, 0, 0.5], ["O", "4g", 0.3078, 0, 0], ["O", "4h", 0.2855, 0, 0.5], ["O", "8n", 0, 0.1839, 0.2697]], "relaxed_in": "r²SCAN", "starting_structure": "a calculated one from the Alexandria database"}, "values": {"magnetic_order": "antiferromagnetic", "kind_of_order_is_decided_in_this_method": true, "net_moment_μB_per_formula_unit": 0.0, "site_moments_μB": {"Ir": [0.81, -0.81], "O2": [0.18, -0.18], "O3": [0.08, -0.08]}, "with_spin_orbit": {"sizes_of_spin_moments_μB": {"Ir": 0.74, "O": {"from": 0.0, "to": 0.17}}}, "without_it_on_the_same_k_points": {"sizes_of_spin_moments_μB": {"Ir": 0.81, "O": {"from": 0.0, "to": 0.18}}}, "list_of_orders": [{"order": "the ground state's order (spins opposed in half of the Ir–Ir pairs at 4.82 Å and all at 6.54 Å)", "energy_meV_per_magnetic_atom": -26}, {"order": "spins opposed in all of the Ir–Ir pairs at 4.82 Å and all at 6.54 Å", "energy_meV_per_magnetic_atom": -24}, {"order": "spins opposed in half of the Ir–Ir pairs at 4.82 Å and none at 6.54 Å", "energy_meV_per_magnetic_atom": -16.1}, {"order": "spins opposed in all of the Ir–Ir pairs at 4.82 Å and none at 6.54 Å", "energy_meV_per_magnetic_atom": -14.5}, {"order": "parallel spins", "energy_meV_per_magnetic_atom": 0}]}, "ground_state": {"method": "r²SCAN", "program": "dft", "energy_above_hull_meV_per_atom": 8}, "notes_on_the_results": {"notes": ["By their coarse meshes of k-points, the list's energies can be several meV off.", "Spins are opposed in half of the Ir–Ir pairs at 4.82 Å and in all at 6.54 Å. The spins form alternating (111) layers, 3.9 Å apart.", "This is the lowest state found from seven collinear starts. The list's distances and energies, per Ir, are from rougher runs with fewer k-points, on the structure relaxed from parallel spins. With the full k-points, and relaxed only where that promised a gain, this state lies 26 meV per Ir below parallel spins. Relaxing this order promised next to no gain, so its structure is the one to which the parallel start relaxed. The list leaves out further states, from −10.3 up.", "Without a U, the gap in r²SCAN of a compound with moments on an open d shell can be several times too narrow."]}}